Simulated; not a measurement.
{"formula": "Rb4IBr3", "space_group": "I4/mmm", "property": "electric field gradients and quadrupole couplings", "method": {"name": "r²SCAN+rVV10", "program": "dft", "known_error": "In our tests on 74 crystals, 83 quadrupole couplings of various elements lay typically 10% from the measured ones, and within 25% four times in five, though small ones can be far off."}, "notes": ["The gradients are for atoms at rest. Vzz is the tensor's principal value of largest size. A coupling is the size of eQVzz/h, for the isotope's tabulated quadrupole moment Q (Stone, IAEA, INDC(NDS)-0833, 2021). A site's number counts its element's sites in the structure's order.", "Spin–orbit coupling is left out, which can move the gradients at and beside I. In our tests it moved some heavy elements' by next to nothing, and Bi's in Bi₂Se₃ by over half.", "The remaining notes are on the crystal's structure and ground state.", "The gap of a halide in r²SCAN+rVV10 is typically 25 to 35% too narrow, by our tests.", "With spin–orbit coupling a gap in r²SCAN+rVV10 is usually too narrow, so it needn't be nearer the real one than the gap without."], "values": {"sites": {"Rb1": {"Vzz_1e21_V_per_m2": -1.28, "asymmetry": 0.39, "isotope": "87Rb", "quadrupole_coupling_size_MHz": 4.14, "highest_NQR_line_MHz": 2.12}, "Rb2": {"Vzz_1e21_V_per_m2": -0.7, "asymmetry": 0.0, "isotope": "87Rb", "quadrupole_coupling_size_MHz": 2.25, "highest_NQR_line_MHz": 1.13}, "I": {"Vzz_1e21_V_per_m2": 1.25, "asymmetry": 0.0, "isotope": "127I", "quadrupole_coupling_size_MHz": 20.7, "highest_NQR_line_MHz": 6.21}, "Br1": {"Vzz_1e21_V_per_m2": -0.93, "asymmetry": 0.0, "Vzz_axis": "along c (towards a neighbouring Rb)", "isotope": "79Br", "quadrupole_coupling_size_MHz": 6.9, "highest_NQR_line_MHz": 3.45}, "Br2": {"Vzz_1e21_V_per_m2": -0.08, "asymmetry": 0.0, "Vzz_axis": "along c (towards a neighbouring Rb)", "isotope": "79Br", "quadrupole_coupling_size_MHz": 0.595, "highest_NQR_line_MHz": 0.297}}}, "structure": {"cell": {"a": 6.984, "c": 13.924}, "sites": [["Rb", "4c", 0, 0.5, 0], ["Rb", "4e", 0, 0, 0.2587], ["I", "2a", 0, 0, 0], ["Br", "2b", 0, 0, 0.5], ["Br", "4d", 0, 0.5, 0.25]], "relaxed_in": "r²SCAN+rVV10", "starting_structure": "a calculated one from the Alexandria database"}, "ground_state": {"method": "r²SCAN+rVV10", "program": "dft", "energy_above_hull_meV_per_atom": 14, "magnetic_order": "none"}, "notes_on_the_results": {"notes": ["By Löwdin's projections, Br1's p orbital along the axis of Vzz holds 1.93 electrons, and the two across it 1.93 each on average; Br2's p orbital along the axis of Vzz holds 1.93 electrons, and the two across it 1.93 each on average. These counts move charge from anions to cations, so they compare only between sites with like neighbours, and to about 0.03 electron. In our tests an imbalance of under 0.2 electron followed the gradient poorly."]}, "run_times": {"this_property": ["r²SCAN+rVV10 single point with electric field gradients (8 atoms, 147 k-points): 19 s on 4 vCPUs (Intel Xeon).", "r²SCAN+rVV10 single point (8 atoms, 147 k-points): 25 s on 4 vCPUs (Intel Xeon).", "Together these used 2.9 vCPU-minutes."]}}